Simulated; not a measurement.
{"formula": "CeMn4Al8", "space_group": "I4/mmm", "property": "plasma frequency and Fermi velocity", "method": {"name": "r²SCAN", "program": "The DFT code and BoltzTraP2 26.3.1", "known_error": "In our tests on 28 metals, its plasma frequencies missed the measured ones by 13% in the median and were mostly too high, most of all in the magnets Fe and FeSn, at 1.7 and 2.6 times the measured."}, "notes": ["BoltzTraP2 interpolated the bands from 357 irreducible k-points. The sums over the Fermi surface are at 300 K, without spin–orbit coupling. The plasma frequency is Drude's, unscreened. All electrons are taken to have one mean free path λ, which isn't calculated. Correlations that make electrons heavier are left out.", "These are the figures of the magnetic order that is given, and can change much with that order.", "Where Ce's 4f states lie at the Fermi level, their correlation can make the real velocity and plasma frequency far lower.", "The remaining notes are on the crystal's structure and ground state.", "r²SCAN leaves the 4f electron of trivalent Ce at the Fermi level, which can make an insulator a metal. A partly filled 4f shell has several states in r²SCAN, and a calculation can end in one that is up to 0.1 eV per atom above the lowest.", "r²SCAN can give a metal moments that are too large, or that the real one lacks, and can choose the wrong order."], "structure": {"cell": {"a": 8.974, "c": 5.103}, "sites": [["Ce", "2a", 0, 0, 0], ["Mn", "8f", 0.25, 0.25, 0.25], ["Al", "8i", 0.3446, 0, 0], ["Al", "8j", 0.2768, 0.5, 0]], "relaxed_in": "r²SCAN", "starting_structure": "a calculated one from the Materials Project"}, "values": {"plasma_frequency_eV": 2.17, "rms_fermi_velocity_1e5_m_per_s": 2.53, "resistivity_times_mean_free_path_1e-16_ohm_m2": 28.9, "lowest_plasma_frequency_eV": 2.01, "highest_plasma_frequency_eV": 2.46, "resistivity_times_mean_free_path_along_best_axis_1e-16_ohm_m2": 20.8, "resistivity_times_mean_free_path_along_worst_axis_1e-16_ohm_m2": 36.0}, "ground_state": {"method": "r²SCAN", "program": "dft", "energy_above_hull_meV_per_atom": 1, "magnetic_order": "antiferromagnetic"}, "notes_on_the_results": {"notes": ["The plasma frequency is 2.01 eV in the ab plane and 2.46 along c, with a root mean square of 2.17. On their own k-mesh, these sums have 0.44 states per eV and atom at the Fermi level.", "The resistivity times λ is 36.0 × 10⁻¹⁶ Ω m² in the ab plane and 20.8 along c, with a harmonic mean of 28.9."]}, "run_times": {"this_property": ["r²SCAN single point with band energies, 7 runs (26 atoms, 250 k-points, spin-polarised): from 82 s (bands at 30 k-points) to 4.9 min (bands at 320 k-points) on 16 vCPUs (AMD EPYC), summing to 22 min.", "BoltzTraP2, band interpolation and Boltzmann transport, 4 runs (26 atoms): from 4 s (28 bands, 30 irreducible k-points) to 8 s (28 bands, 357 irreducible k-points) on 4 vCPUs, summing to 22 s.", "Together these used 5.9 vCPU-hours."]}}